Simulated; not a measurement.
{"formula": "Mg2Au2Ga3", "space_group": "C2/m", "property": "Mössbauer parameters", "of": {"nucleus": "197Au"}, "method": {"name": "r²SCAN", "program": "dft", "known_error": "Those of linear gold(I) were 11 to 38% too small, and those of square-planar gold(III) up to 1.9 mm/s off, most of all where the measured one is near zero."}, "notes": ["Spin–orbit coupling is left out, which can move the gradients at and beside Au. In our tests it moved some heavy elements' by next to nothing, and Bi's in Bi₂Se₃ by over half.", "The line was fitted to shifts from −1.47 to +2.45 mm/s, so one outside that range may be further off."], "structure": {"cell": {"a": 9.62, "b": 4.175, "c": 6.896, "beta": 112.9}, "sites": [["Mg", "4i", 0.3422, 0, 0.1955], ["Au", "4i", 0.356, 0, 0.7816], ["Ga", "2a", 0, 0, 0], ["Ga", "4i", 0.1115, 0, 0.4457]], "relaxed_in": "r²SCAN", "starting_structure": "a calculated one from the Alexandria database"}, "values": {"sites": {"Au": {"isomer_shift_mm_per_s": null, "quadrupole_splitting_mm_per_s": -0.74, "Vzz_1e21_V_per_m2": -6.73, "asymmetry": 0.47, "Vzz_axis": "along b"}}}, "ground_state": {"method": "r²SCAN", "program": "dft", "energy_above_hull_meV_per_atom": 67, "magnetic_order": "none"}, "notes_on_the_results": {"notes": ["The parameters are for atoms at rest. Velocities are for the γ ray of 77.3 keV. The splitting has the sign of eQVzz, for the ground level's tabulated quadrupole moment Q of +547 mb (Stone, IAEA, INDC(NDS)-0833, 2021).", "At Au the isomer shift comes out as +4.32 mm/s.", "At Au, a coarser mesh of k-points changes the quadrupole splitting by 0.04 mm/s.", "By Löwdin's projections in the DFT code, Au's d orbitals hold 9.62 electrons, and dxy + dx²−y² − (dxz + dyz)/2 − dz² is +0.04, with z along the axis of Vzz. These counts move charge from anions to cations, so they compare only between sites with like neighbours, and to about 0.03 electron. A positive imbalance makes Vzz more positive, but uneven p orbitals, which aren't counted, often outweigh it.", "The isomer shift is against a source in Pt, from the density at the nucleus by a straight line that is fitted to the measured shifts of 12 sites. It misses those by nearly a fifth of their range, so the shift isn't given as a value."]}, "run_times": {"this_property": ["r²SCAN single point with electric field gradients (7 atoms, 3,200 k-points): 38 s on 16 vCPUs (Intel Xeon).", "r²SCAN single point with electric field gradients on a coarser k-mesh as a check (7 atoms, 1,470 k-points): 40 s on 4 vCPUs (Intel Xeon).", "r²SCAN single point (7 atoms, 720 k-points): 8 s on 16 vCPUs (AMD EPYC).", "Together these used 15 vCPU-minutes."]}}